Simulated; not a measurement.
{"formula": "La3MgAg2", "space_group": "P4/mmm", "property": "magnetic moments under pressure", "method": {"name": "r²SCAN, from cells of slightly less and more volume with the shape and atoms relaxed, at 0 K", "program": "dft", "known_error": "In our tests of r²SCAN on three strongly magnetic metals, the net moment's fall with pressure was within 12% of the measured one in two of them, but three times too small in YFe₂, and in 29 crystals whose d ln m/d ln V was 1 or more, another meta-GGA found no magnetic order in half, and typically differed by a factor of two in the rest."}, "caution": "The crystal's structure or ground state is in some doubt; see the notes after the results.", "values": {"log_moment_slope_with_log_volume": null, "hydrostatic_bulk_modulus_GPa": 44.9}, "structure": {"cell": {"a": 3.873, "c": 11.596}, "sites": [["La", "1a", 0, 0, 0], ["La", "2g", 0, 0, 0.3216], ["Mg", "1d", 0.5, 0.5, 0.5], ["Ag", "2h", 0.5, 0.5, 0.166]], "relaxed_in": "r²SCAN", "starting_structure": "a calculated one from the Alexandria database"}, "ground_state": {"method": "r²SCAN", "program": "dft", "energy_above_hull_meV_per_atom": 17, "magnetic_order": "ferromagnetic", "kind_of_order_is_decided_in_this_method": false}, "notes_on_the_results": {"notes": ["With 0.5% less and more volume (steps of 0.005 in ln V), and the shape and atoms relaxed, in the same magnetic order, the pressure changes by +0.225 and −0.223 GPa, which is a bulk modulus of 44.9 GPa. Each 1% of volume changes a by 0.26% and c by 0.49%.", "The usual steps of 2%, with a looser tolerance on the forces, were set aside, since their spin densities changed unevenly. That may be the crystal's own response, in which case these results hold only for small changes of volume, or it may be numerical, as where a run ends in a higher electronic state.", "The three cells that give the values were all relaxed in the DFT code. The run times, inputs and messages also cover those of the larger steps.", "The remaining notes are on the crystal's structure and ground state.", "The magnetic order is undecided, since the lowest states are too close to rank with confidence. DFT often gives a metal weak moments that the real one lacks, so this one's may not be real."]}, "run_times": {"this_property": ["r²SCAN relaxation in a fixed cell, 7 runs (6 atoms, 486 k-points, spin-polarised): from 13 s (1 step) to 34 s (3 steps) on 16 vCPUs (AMD EPYC), summing to 2.8 min.", "r²SCAN relaxation in a fixed cell, 5 runs (6 atoms, 486 k-points, spin-polarised): from 61 s (1 step) to 1.8 min (3 steps) on 4 vCPUs (Intel Xeon), summing to 6.8 min.", "Together these used 71 vCPU-minutes."]}}